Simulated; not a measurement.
{"formula": "TlAg3Cl2F6", "space_group": "C2/m", "property": "magnetic ordering temperature, exchange couplings and magnons", "method": {"name": "r²SCAN fit to collinear orders' energies, with a classical Monte Carlo", "program": "The DFT code and UppASD 6.0.2", "known_error": "Our tests had too few crystals with such spins to give its error."}, "notes": ["These values belong to the calculated collinear order, which may well not be the real one, and another order would have others.", "The couplings are from the energies of collinear orders, with the relaxed crystal held. 15 runs were made, in cells of up to 24 atoms. The k-meshes have 96 to 189 points.", "The Curie–Weiss temperature is much rougher than an ordering temperature, and can have the wrong sign where couplings compete.", "With the same couplings, quantum spins S would have mean-field and Curie–Weiss temperatures (S + 1)/S times as large as these classical ones.", "An element's sites are numbered as they come in the structure.", "The values leave out spin–orbit coupling.", "The remaining notes are on the crystal's structure and ground state.", "r²SCAN can choose the wrong magnetic order, or give one to a crystal that really has none."], "caution": "Some of these results are doubtful; see the notes after them.", "structure": {"cell": {"a": 12.694, "b": 6.824, "c": 4.825, "beta": 93.22}, "sites": [["Tl", "2a", 0, 0, 0], ["Ag", "2d", 0, 0.5, 0.5], ["Ag", "4e", 0.25, 0.25, 0], ["Cl", "4i", 0.3254, 0, 0.7055], ["F", "4i", 0.164, 0, 0.1959], ["F", "8j", 0.0692, 0.2319, 0.7635]], "relaxed_in": "r²SCAN", "starting_structure": "a calculated one from the Alexandria database"}, "values": {"neel_temperature_K": null}, "ground_state": {"method": "r²SCAN", "program": "dft", "energy_above_hull_meV_per_atom": 48, "magnetic_order": "antiferromagnetic"}, "notes_on_the_results": {"notes": ["The fit is too poor for any of the figures below to be given as a value. Such a misfit comes from couplings of more than two spins, from orbitals that are filled differently in different orders, or from longer couplings than could be fitted.", "They are fitted to E = −Σ J e·e over pairs of unit vectors, so a positive J favours parallel spins. There are 7 couplings, out to 7.2 Å, which take in those of longer bonds. Of the couplings, 6 are too small to tell from none, and taken as none. The fit misses the energies by 5.5 meV per spin, where those energies span 23 meV per spin. The spins are Ag2 0.9 μB, by the orders' net moments. In this method it is a metal, whose couplings can reach much further than these cells show, so the fit is rougher than an insulator's. Divalent silver is like divalent copper, for which KCuF₃ came out over four times too warm, and it has hardly been tested here.", "The chief couplings in meV, each with the first atom's number of such neighbours: Ag2–Ag2 +7.25 (2 at 3.41 Å).", "All of one atom's couplings add up to: Ag2 +14.5 meV.", "In the model this order is stable against every small turn, so no spiral, canting or other order lies lower.", "In a classical Monte Carlo (UppASD) it orders at 1.6 K, against 56 K in mean field. Its couplings of over a twentieth of the strongest join the spins only into chains. The Monte Carlo's figure then rests on what little holds the order together, and on the shape of the sample that was simulated, so it isn't given as a value. Whether and where the real crystal orders would also depend on quantum fluctuations and on the anisotropy, which is left out. The Curie–Weiss temperature is +56 K.", "Magnons, by UppASD's linear spin-wave theory without anisotropy: their band is 63 meV wide, and a softer mode lies below the long waves, so no speed is given for them. The higher magnons would be broadened by the electrons' spin flips. The model holds these small moments at a fixed size, so its magnons may be far off.", "The remaining notes are on the crystal's structure and ground state.", "Without a U, the gap in r²SCAN of a compound with moments on an open d shell can be several times too narrow."]}, "run_times": {"this_property": ["r²SCAN single point, 15 runs (spin-polarised): from 17 s (12 atoms, 189 k-points) to 1.9 min (24 atoms, 96 k-points) on 16 vCPUs (Intel Xeon), summing to 12 min.", "UppASD, classical Heisenberg Monte Carlo temperature scan with the model's ground state and spin waves (4 spins and 4 couplings per cell, supercells of some thousands of spins): 25 s on 16 vCPUs (Intel Xeon).", "Together these used 3.2 vCPU-hours."]}}